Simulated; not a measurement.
{"formula": "RbLaNb2O7", "space_group": "Imma", "property": "refractive index and optical absorption", "method": {"name": "r²SCAN by independent particles, moved to HSE06's gap, without excitons, local fields, phonons or spin–orbit coupling", "program": "dft", "known_error": "In our tests on 54 crystals with direct gaps over 1.2 eV, it missed the refractive index measured below the gap by 3% on average, while Abbe numbers were about a quarter too high, and absorption near the edge was often only half the measured."}, "notes": ["r²SCAN misplaces the f levels of La, so the transitions from or to them are unreliable.", "The onsets share the error of HSE06's gap. In our tests on 25 oxides of early transition metals to which it gave 2 to 4 eV, HSE06 missed the measured gap, mostly an edge of absorption, by 0.4 eV on average, and was usually too wide.", "Coordinates of k are in the reciprocal axes of the conventional cell.", "The remaining notes are on the crystal's structure and ground state.", "The gap in r²SCAN is typically 20 to 30% too narrow, by our tests."], "values": {"refractive_index_at_long_wavelengths": 2.02, "electronic_permittivity": 4.07, "refractive_index_at_589_nm": 2.07, "refractive_index_at_589_nm_by_polarisation": {"along a": 2.05, "along b": 2.08, "along c": 2.07}, "birefringence_at_long_wavelengths": 0.034, "birefringence_at_589_nm": 0.025, "abbe_number": 29, "onset_of_direct_absorption_at_1_per_μm_eV": 3.82, "onset_above_band_gap_eV": 0.39, "onset_of_direct_absorption_at_10_per_μm_eV": 5.17, "direct_absorption_at_589_nm_per_μm": 0, "efficiency_of_an_ideal_solar_cell_0.5_μm_thick_by_direct_absorption_percent": 0.5}, "structure": {"cell": {"a": 5.481, "b": 22.207, "c": 5.519}, "sites": [["Rb", "4a", 0, 0, 0], ["La", "4e", 0, 0.25, 0.013], ["Nb", "8h", 0, 0.1468, 0.5045], ["O", "4e", 0, 0.25, 0.4395], ["O", "8g", 0.25, 0.1559, 0.25], ["O", "8g", 0.25, 0.6748, 0.25], ["O", "8h", 0, 0.068, 0.5495]], "relaxed_in": "r²SCAN", "starting_structure": "a calculated one from the Materials Project"}, "ground_state": {"method": "r²SCAN", "program": "dft", "energy_above_hull_meV_per_atom": 11, "magnetic_order": "none"}, "notes_on_the_results": {"notes": ["Every transition is moved up by 1.01 eV, which makes the least direct gap 3.47 eV, as in HSE06. The band gap in HSE06 is 3.43 eV, and without phonons nothing is absorbed between the two.", "The transition across r²SCAN's least direct gap, at the zone-boundary point k = (0, 1, 0), is forbidden or nearly so: its Kane energy 2|p|²/m is under 0.01 eV. The first transition at that point whose mean Kane energy is 1 eV or more lies 1.01 eV higher.", "Direct absorption that is under 1 per μm, but can still matter in a thick piece, begins at the least direct gap of 3.47 eV.", "Some polarisation reaches 1 per μm at 3.77 eV, and at 5.30 eV all of them do, a spread of 1.53 eV. By axis, it is first reached at 3.80 eV along a, 5.30 eV along b and 3.77 eV along c. In between, the strongest absorption falls back to 2.0 per μm, at 4.29 eV.", "Up to 10 eV, the mean ε₂, smoothed, has a peak of 6.9 at 7.2 eV."]}, "run_times": {"this_property": ["HSE06 single point with band energies (22 atoms, 25 k-points, bands at 7 k-points): 42 s on 16 vCPUs (AMD EPYC).", "r²SCAN single point with independent-particle optics, 2 runs (22 atoms, 48 k-points): 22 s (1 k-point for the optics, 77 empty bands) and 6.8 min (114 empty bands) on 4 vCPUs (AMD EPYC).", "Together these used 40 vCPU-minutes."]}}